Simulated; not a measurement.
{"formula": "Y2RhPt", "space_group": "Pmc2_1", "property": "electric field gradients and quadrupole couplings", "method": {"name": "r²SCAN", "program": "dft", "known_error": "These runs use's own PAW data, which differ from the ground state's."}, "notes": ["The gradients are for atoms at rest. Vzz is the tensor's principal value of largest size. A site's number counts its element's sites in the structure's order.", "Spin–orbit coupling is left out, which can move the gradients at and beside Pt. In our tests it moved some heavy elements' by next to nothing, and Bi's in Bi₂Se₃ by over half.", "We haven't compared a gradient at Pt with measurement, so the known error doesn't cover it."], "caution": "Some of these results are doubtful; see the notes after them.", "values": {"sites": {"Y1": {"Vzz_1e21_V_per_m2": 4.21, "asymmetry": 0.68}, "Y2": {"Vzz_1e21_V_per_m2": -2.62, "asymmetry": 0.69}, "Rh": {"Vzz_1e21_V_per_m2": 2.38, "asymmetry": 0.87}, "Pt": {"Vzz_1e21_V_per_m2": 16.7, "asymmetry": 0.3, "Vzz_axis": "at 88° to its shortest bond (to Rh)"}}}, "structure": {"cell": {"a": 4.35, "b": 5.604, "c": 7.081}, "sites": [["Y", "2a", 0, 0.1126, 0], ["Y", "2b", 0.5, 0.3872, 0.359], ["Rh", "2a", 0, 0.4152, 0.6337], ["Pt", "2b", 0.5, 0.1053, 0.7208]], "relaxed_in": "r²SCAN", "starting_structure": "a calculated one from the Open Quantum Materials Database"}, "ground_state": {"method": "r²SCAN", "program": "dft", "energy_above_hull_meV_per_atom": 24, "magnetic_order": "none"}, "notes_on_the_results": {"notes": ["By Löwdin's projections in the DFT code, Pt's d orbitals hold 9.08 electrons, and dxy + dx²−y² − (dxz + dyz)/2 − dz² is −0.03, with z along the axis of Vzz. These counts move charge from anions to cations, so they compare only between sites with like neighbours, and to about 0.03 electron. A positive imbalance makes Vzz more positive, but uneven p orbitals, which aren't counted, often outweigh it.", "The gradient at Pt is what is left of large parts that cancel.", "At Y1, Y2 and Rh, a coarser mesh of k-points may change the gradient by up to a quarter, or by 0.04 × 10²¹ V/m² where it is small.", "Where the asymmetry is near 1, Vzz's sign and axis say little."]}, "run_times": {"this_property": ["r²SCAN single point with electric field gradients (8 atoms, 2,288 k-points): 2.5 min on 4 vCPUs (Intel Xeon).", "r²SCAN single point with electric field gradients on a coarser k-mesh as a check (8 atoms, 1,120 k-points): 1.9 min on 4 vCPUs (Intel Xeon).", "r²SCAN single point (8 atoms, 480 k-points): 42 s on 4 vCPUs (AMD EPYC).", "Together these used 20 vCPU-minutes."]}}